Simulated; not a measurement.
{"formula": "BiTa7O19", "space_group": "P-6c2", "property": "point defect", "of": {"defect": "Bi on Ta's site", "site": ["Ta", "2c", "1/3", "2/3", 0]}, "method": {"name": "r²SCAN supercell at one k-point, searched from several starting structures in PBEsol, corrected for its size, and set against HSE06's band edges", "program": "VASP 6.6.1, with our DFT code for the band edges and the permittivity, and pydefect 0.10.1 for the correction"}, "notes": ["The band edges are HSE06's, by our DFT code, 4.4 eV apart. Aligned by the mean electrostatic potential, HSE06's valence-band top lies 0.55 eV below r²SCAN's, and its conduction-band bottom 0.30 eV above r²SCAN's, whose gap is 3.57 eV with the supercell's settings. These values leave out spin–orbit coupling, which narrows the ground state's gap by 0.31 eV. Unless it is said below, a deep level stays put while those edges move, so its depth changes by that edge's shift.", "An electron that might trap itself beside it wasn't sought. This Bi has no valence electron left to give once the defect's charge is 0, so at +4 the further holes are on the host's atoms. Only the nearest neighbours are listed, so longer bonds may be left out.", "The remaining notes are on the crystal's structure and ground state.", "With spin–orbit coupling a gap in r²SCAN is usually too narrow, so it needn't be nearer the real one than the gap without."], "caution": "Some of these results are doubtful; see the notes after them.", "structure": {"cell": {"a": 6.226, "c": 20.055}, "sites": [["Bi", "2a", 0, 0, 0], ["Ta", "2c", "1/3", "2/3", 0], ["Ta", "12l", 0.0266, 0.3341, 0.1564], ["O", "4g", 0, 0, 0.134], ["O", "4h", "1/3", "2/3", 0.1669], ["O", "6k", 0.0437, 0.2922, 0.25], ["O", "12l", 0.0991, 0.3832, 0.0571], ["O", "12l", 0.4209, 0.0875, 0.6537]], "relaxed_in": "r²SCAN", "starting_structure": "a measured one from the Crystallography Open Database"}, "values": {"stable_charges": null, "transition_levels": null, "formation_energy_with_fermi_level_at_valence_band_top_eV": null, "formation_energy_with_fermi_level_in_mid_gap_eV": null}, "ground_state": {"method": "r²SCAN", "program": "our DFT code", "energy_above_hull_meV_per_atom": 0, "magnetic_order": "none"}, "notes_on_the_results": {"notes": ["Charges from +4 to −2 were calculated, in a supercell of 162 atoms whose images lie 10.8 Å apart. There, at one mean-value k-point, away from Γ, VASP relaxed 26 defect structures with PBEsol, and then, with r²SCAN, the best at each charge that the defect held. A relaxation stops, often at its first step in the second functional, once it is predicted to gain under 4 meV more in the first or 8 meV in the second, and that gain is counted. One that runs out of steps may have up to 50 meV left. The size correction (after Kumagai and Oba) uses a static permittivity of 40 to 75 by axis. Of two sites it is on the one that is lowest at a charge of 0, by 0.61 eV in PBEsol. Its other charges were started only there, and on another site its levels may differ.", "The defect's levels aren't settled, since the search for a trapped hole found only one that has at most a quarter of its orbital on any one atom, and whose depth this method can't give. Such a carrier can still be a small polaron that one atom shares with its neighbours. By r²SCAN or r²SCAN+rVV10, with the self-interaction taken out, most that we examined had over two thirds of their orbital on seven atoms.", "What follows is what came out all the same, and none of it is settled. As the Fermi level rises through the gap, the defect's charge goes from +4 to 0, then −2. (+4/0) isn't settled: at a charge of +1, its electron might trap itself in so polar a crystal, and no distortion that would trap it was calculated. The charge of 0 may not be stable at all, since the state at a charge of +1 may lie lower. (0/−2) lies 2.07 eV above the valence-band top and 2.34 eV below the conduction-band bottom. It takes more than one electron at once (negative U), and there the charge −1 lies 0.14 eV higher.", "At a charge of 0, it has 6 O at 2.12 Å, where Ta had 6 O at 1.99 Å. At a charge of −2, it has 7 O at 2.30 to 2.81 Å, where Ta had 6 O at 1.99 Å. At a charge of +4, it has 5 O at 2.05 to 2.20 Å, where Ta had 6 O at 1.99 Å (of which 1 O is now 2.83 Å away), and lies 0.6 Å off the site, and one O atom has moved 1.3 Å off its site, and two O have formed a bond of 1.49 Å.", "At a charge of +2 it can rearrange, but the best such structure that was found misses being stable by 0.73 eV where it comes nearest: it has 6 O at 2.08 to 2.23 Å, where Ta had 6 O at 1.99 Å, and lies 0.4 Å off the site, and 2 O atoms have moved 0.6 to 0.7 Å off their sites.", "Formation energy, not settled: 1.44 eV with the Fermi level in mid-gap (−0.18 eV at the valence-band top and −2.97 eV at the conduction-band bottom), under the conditions of growth that favour the defect most, with chemical potentials, counted from the elements at 0 K, of −2.05 eV for Bi and −8.11 eV for Ta, in equilibrium with O₂ gas at 1000 K and 1 bar and solid BiTaO₄ from the Materials Project. Under the conditions that favour it least, it costs 1.92 eV more. Where the energy is below zero, the defect would form until it had moved the Fermi level.", "At a charge of −1 the defect can capture a hole from the valence-band top, which frees 2.22 eV. Its luminescence isn't settled, since its levels aren't, so these numbers are only for information. The atoms then move, by 2.0 amu^½ Å in mass-weighted distance, and give 0.90 eV to phonons, so the emission peaks at 1.32 eV. Of that relaxation, 0.18 eV is the correction for the cell's size, mostly for the ions' polarisation beyond it. The motion and its forces are only those within the cell. By the forces that set off that motion, the phonons' mean energy is 66 meV, and so the Huang–Rhys factor is 13. That makes the band 0.57 eV wide at half its height in the cold, and 0.62 eV at 300 K. The two states' parabolas cross 0.49 eV up, which is the classical barrier to capture without light. Any error in HSE06's gap passes into these energies. This capture is at the level (0/−1), 2.22 eV above the valence-band top and 2.20 eV below the conduction-band bottom. That isn't among the levels above, since the state at a charge of −1 misses being stable by 0.14 eV where it comes nearest. In that state, with one unpaired electron and 89% of the atoms' spin on one Bi and six O, it has 6 O at 2.24 Å, where Ta had 6 O at 1.99 Å.", "These further numbers aren't settled. A state at a charge of +1 isn't counted, since a carrier might trap itself more deeply. If it is counted, then by r²SCAN's own states, at +4, +3, +2, +1, 0, −1 and −2, the metastable (+2/+1) lies 0.12 eV above the valence-band top, and (+4/0) lies 0.47 eV above the valence-band top. A carrier in a wide orbital is counted from its band edge there, and moves with it from r²SCAN to HSE06. The energy of a hole in a wide orbital depends on the cell. At its one k-point, the perfect crystal's highest filled level lies 0.06 eV below the valence-band top. At a charge of +1 the search for a trapped hole found one that is bound by 0.51 eV, but only 18% of it lies on its leading atom. The distortion that traps the hole costs 0.64 eV, so that its light would peak at 3.26 eV.", "The remaining notes are on the crystal's structure and ground state.", "The ground state's band edges weren't searched for again with spin–orbit coupling, so its gap with that may be too wide.", "Without spin–orbit coupling, a wide gap in r²SCAN of an oxide of Bi is typically within about 10% of the measured edge of absorption."], "on_the_method": {"known_error": "This sort of defect wasn't checked systematically, but donors' levels deeper than 0.1 eV were 0.4 eV from measured ones on average, and anion vacancies' 0.6 eV; formation energies were 0.5 eV off for Schottky and Frenkel pairs, nearly all in halides, and a like calculation of neutral oxygen vacancies was 0.8 eV off."}}, "run_times": {"this_property": ["Our DFT code, r²SCAN single point (54 atoms, 32 k-points): 49 s on 4 vCPUs (AMD EPYC).", "Our DFT code, HSE06 single point with band energies (54 atoms, 9 k-points, bands at 1 k-point): 3.2 min on 16 vCPUs (AMD EPYC).", "Our DFT code, r²SCAN single point with band energies (54 atoms, 50 k-points, bands at 4 k-points): 45 s on 4 vCPUs (Intel Xeon 6975P-C).", "Our DFT code, r²SCAN DFPT Γ-point phonons, permittivity and Born charges with their ground state (54 atoms, 32 k-points, further k-points of its own for the field's response): 8.1 min on 16 vCPUs (AMD EPYC).", "pydefect, finite-size charge corrections, 34 runs: 2 to 15 s each on 4 vCPUs, summing to 1.9 min.", "Its runs, timed or not, include those on the perfect crystal, and any on an element, but not those behind its hull of competing phases."]}}